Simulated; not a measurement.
{"formula": "Nb4AuB2S", "space_group": "P-6m2", "property": "orbital make-up of the electronic states", "method": {"name": "r²SCAN, with Löwdin's projections of the states", "program": "our DFT code", "known_error": "In our tests on 61 crystals, our DFT code and VASP agreed within 0.05 eV on a centre and 1 point on a share nine times in ten, but another choice of orbitals often changes a share by 10 to 60% of itself, and typically moves a centre by 0.1 eV, or by 0.3 for an early metal's d and 0.7 for a metal's p."}, "notes": ["Our DFT code projects the states on free atoms' orbitals, made orthogonal by Löwdin's method, and our own script averages over energy, so counts and shares are approximate.", "A shell's centre is the mean energy of the middle 80% of its filled states, over all its element's atoms, and its marks are the means around their 10% and 90% points. Its count includes its share of the bonds, so a formally empty shell has one too.", "Energies are from the Fermi level, and states are counted down to −12 eV, or −17 for Nb 4d, B 2p and S 3p. A shell may have gaps between its marks, so its centre is a mean and needn't be a level. Weight in a distant band can pull a mark far out, and the centre too.", "Densities of states are of both spins, and are converged to about 5%, except beside narrow peaks and in dips. Those at the Fermi level are averaged over about 0.1 eV, so beside a steep edge they take in its tail.", "The rest of the states lies in shells that aren't named, such as most elements' outer s, or in no orbital, as between the atoms. Most metals' empty p shells aren't projected on, so their neighbours' counts and shares take in part of that weight.", "These states are calculated without spin–orbit coupling, which would split Au 5d."], "values": {"filled_shells": {"Nb 4d": {"electrons_per_atom": 4.1, "centre_eV": -3.07, "lower_mark_eV": -7.0, "upper_mark_eV": -0.6}, "Au 5d": {"electrons_per_atom": 9.5, "centre_eV": -4.74, "lower_mark_eV": -5.6, "upper_mark_eV": -3.1}, "B 2p": {"electrons_per_atom": 2.4, "centre_eV": -3.12, "lower_mark_eV": -5.0, "upper_mark_eV": -2.0}, "S 3p": {"electrons_per_atom": 4.4, "centre_eV": -5.76, "lower_mark_eV": -7.6, "upper_mark_eV": -3.4}}, "states_at_the_fermi_level_per_eV_per_atom": 0.47, "mean_states_per_eV_per_atom_in_ranges_from_the_fermi_level": {"−1.5 to 0 eV": 0.43, "−0.3 to 0 eV": 0.5, "0 to 0.3 eV": 0.47, "0 to 1.5 eV": 0.5}, "shares_at_the_fermi_level_percent": {"Nb 4d": 76, "B 2p": 5, "Au 5d": 4, "S 3p": 2, "the rest": 13}, "states_at_the_fermi_level_per_eV_per_atom_of_its_element": {"Nb 4d": 0.71, "Au 5d": 0.14, "B 2p": 0.093, "S 3p": 0.07}}, "structure": {"cell": {"a": 3.296, "c": 12.64}, "sites": [["Nb", "2g", 0, 0, 0.3646], ["Nb", "2h", "1/3", "2/3", 0.1727], ["Au", "1a", 0, 0, 0], ["B", "2i", "2/3", "1/3", 0.2647], ["S", "1d", "1/3", "2/3", 0.5]], "relaxed_in": "r²SCAN", "starting_structure": "a calculated one from the Open Quantum Materials Database"}, "ground_state": {"method": "r²SCAN", "program": "our DFT code", "energy_above_hull_meV_per_atom": 65, "magnetic_order": "none"}, "notes_on_the_results": {"notes": ["Within 1.5 eV of the Fermi level the density of states, per eV and atom and averaged over about 0.1 eV, is highest (0.66) at +1.25 eV. Within 1.5 eV of the Fermi level it is lowest (0.15) at −0.90 eV."]}, "run_times": {"this_property": ["Our DFT code, r²SCAN single point with density of states (8 atoms, 432 k-points, 3,174-point k-mesh for the density of states): 51 s on 4 vCPUs (AMD EPYC)."]}}